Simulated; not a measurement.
{"formula": "Sr3Fe3NbSi2O14", "space_group": "P321", "property": "magnetic ground state among collinear orders", "method": {"name": "r²SCAN+U (U = 2.5 eV on Fe)", "program": "dft", "known_error": "On oxides and halides with a U in our tests, it told rightly whether a magnet has a net moment or is an antiferromagnet in 158 of 184, missed measured ordered moments by 0.3 μB on average, and gave an order to 10 of 11 that really have none. Its competing phases and elements may have used one too. Put on one zero, their energies agreed within 0.13 meV per atom in nine of ten, but about one magnetic run in fifty ended in another state."}, "notes": ["The moments are spins alone, and a site's is that within a sphere whose radius is about 0.4 of its atom's shortest bond.", "A label such as O2 counts that element's sites, in the structure's order.", "In our tests on oxides, the gap in r²SCAN with a U missed measured ones by 0.5 eV on average, and was about as often too wide as too narrow."], "caution": "Some of these results are doubtful; see the notes after them.", "structure": {"cell": {"a": 8.321, "c": 5.141}, "sites": [["Sr", "3e", 0.4302, 0, 0], ["Fe", "3f", 0.7519, 0, 0.5], ["Nb", "1a", 0, 0, 0], ["Si", "2d", "1/3", "2/3", 0.4605], ["O", "2d", "1/3", "2/3", 0.7718], ["O", "6g", 0.0842, 0.2188, 0.7689], ["O", "6g", 0.1669, 0.6923, 0.3289]], "relaxed_in": "r²SCAN+U (U = 2.5 eV on Fe)", "starting_structure": "a calculated one from the Materials Cloud three-dimensional crystals database, as copied in the data set Massive Atomic Diversity"}, "values": {"magnetic_order": "ferrimagnetic", "kind_of_order_is_decided_in_this_method": false, "net_moment_μB_per_formula_unit": 5.0, "magnetisation_T": 0.19, "site_moments_μB": {"Fe": [3.82, -3.82], "O2": [0.15, 0.12, -0.11], "O3": [0.11, -0.1]}, "list_of_orders": [{"order": "the ground state's order (spins opposed in 2/3 of the Fe–Fe pairs at 3.57 Å, none at 5.15 Å and 2/3 at 5.52 Å)", "energy_meV_per_magnetic_atom": -23}, {"order": "spins opposed in 2/3 of the Fe–Fe pairs at 3.57 Å, all at 5.15 Å and 2/3 at 5.52 Å", "energy_meV_per_magnetic_atom": -21}, {"order": "spins opposed in 2/3 of the Fe–Fe pairs at 3.57 Å, none at 5.15 Å and 1/3 at 5.52 Å", "energy_meV_per_magnetic_atom": -20}, {"order": "spins opposed in 2/3 of the Fe–Fe pairs at 3.57 Å, all at 5.15 Å and 1/3 at 5.52 Å", "energy_meV_per_magnetic_atom": -18.1}, {"order": "parallel spins", "energy_meV_per_magnetic_atom": 0}]}, "ground_state": {"method": "r²SCAN+U", "program": "dft", "energy_above_hull_meV_per_atom": 13}, "notes_on_the_results": {"notes": ["By their coarse meshes of k-points, the list's energies can be several meV off.", "The magnetic order is undecided, since most of the net moment is that of Fe spins, alone or in chains or layers, on which the other spins' couplings largely cancel, and no order was obtained that differs only in that these alternate. The values are for the one that ends lowest. Spins are opposed in 2/3 of the Fe–Fe pairs at 3.57 Å and in none at 5.14 Å.", "This is the lowest state found from nine collinear starts. The list's distances and energies, per Fe, are from rougher runs with fewer k-points, on the structure relaxed from parallel spins. With the two compared states relaxed and with the full k-points, this state lies 24 meV per Fe below parallel spins. The list leaves out further states, from −15.1 up.", "By our own fit to the orders' energies, the Fe–Fe pairs at 3.57 Å favour opposed spins, yet this order has 1/3 of them parallel. So a non-collinear order, which this search leaves out, is likely to be lower.", "In its magnetic order, a distortion shifts atoms by up to 0.02 Å, which is averaged out in the structure that is given."]}}